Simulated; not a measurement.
{"formula": "MgGa2TeS6", "space_group": "C2/c", "property": "elastic stiffness", "method": {"name": "r²SCAN, from the stresses under strains of about 1% with the atoms relaxed, at 0 K", "program": "dft", "known_error": "In our tests of r²SCAN on semiconductors and insulators without moments, the bulk modulus was typically 6% from the measured one (167 crystals), and the shear modulus 4%, mostly too high (57)."}, "notes": ["The constants are the independent ones, in Voigt's notation, with x along a and y in the plane of a and b.", "The first three moduli are a polycrystal's, as Hill's means of Reuss's and Voigt's bounds, and they give the sound speeds and the Debye temperature. The hydrostatic bulk modulus is a single crystal's, in the limit of zero pressure. The minimum conductivity is Cahill's estimate of what vibrations alone would carry in the same solid fully disordered, at high temperature, and isn't the crystal's.", "An elastically stable crystal can still have unstable vibrations.", "The values leave out spin–orbit coupling.", "The remaining notes are on the crystal's structure and ground state.", "The gap in r²SCAN is typically 20 to 30% too narrow, by our tests."], "values": {"bulk_modulus_GPa": 51.3, "shear_modulus_GPa": 27.0, "young_modulus_GPa": 68.9, "poisson_ratio": 0.28, "elastically_stable": true, "elastic_constants_GPa": {"C11": 94.4, "C12": 30.3, "C13": 32.3, "C22": 75.9, "C23": 32.5, "C33": 106, "C44": 29.5, "C55": 23.2, "C66": 24.6, "C15": -0.7, "C25": -2.7, "C35": -0.6, "C46": 5.0}, "density_g_per_cm3": 3.69, "hydrostatic_bulk_modulus_GPa": 50.7, "bulk_modulus_bounds_GPa": [50.7, 51.9], "shear_modulus_bounds_GPa": [26.5, 27.6], "universal_anisotropy_index": 0.23, "bulk_over_shear_modulus": 1.9, "young_moduli_along_x_y_z_GPa": [78.3, 60.8, 87.7], "linear_compressibilities_along_x_y_z_per_TPa": [6.14, 8.67, 4.9], "longitudinal_sound_speed_km_per_s": 4.86, "transverse_sound_speed_km_per_s": 2.71, "mean_sound_speed_km_per_s": 3.01, "debye_temperature_K": 321, "minimum_lattice_thermal_conductivity_W_per_m_K": 0.73}, "structure": {"cell": {"a": 12.417, "b": 10.744, "c": 6.735, "beta": 104.37}, "sites": [["Mg", "4e", 0, 0.0982, 0.25], ["Ga", "8f", 0.196, 0.4077, 0.2444], ["Te", "4e", 0, 0.7362, 0.25], ["S", "8f", 0.1072, 0.0937, 0.6362], ["S", "8f", 0.1368, 0.2206, 0.1112], ["S", "8f", 0.1366, 0.4304, 0.534]], "relaxed_in": "r²SCAN", "starting_structure": "a calculated one from the Alexandria database"}, "ground_state": {"method": "r²SCAN", "program": "dft", "energy_above_hull_meV_per_atom": 72, "magnetic_order": "none"}, "run_times": {"this_property": ["r²SCAN relaxation in a fixed cell for the elastic constants, 9 runs (20 atoms, 48 k-points): from 19 s (6 steps) to 42 s (8 steps) on 16 vCPUs (AMD EPYC), summing to 4.1 min."]}}